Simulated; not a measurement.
{"formula": "KVO2(SeO4)·H2O", "space_group": "P2_1/c", "property": "relaxed structure and formation energy", "method": {"name": "r²SCAN", "program": "dft", "known_error": "On oxides and halides in our tests, it missed measured formation enthalpies by 0.07 eV per atom and volumes by 1% on average. Its competing phases and elements may have used any of our builds. Put on one zero, their energies agreed within 0.13 meV per atom in nine of ten, but about one magnetic run in fifty ended in another state."}, "notes": ["The hull is built from a list of measured and predicted phases of these elements, in the same method. Most of those were relaxed by a learned potential and then loosely by DFT, which in a few left the potential's cell as it was.", "In our tests the cohesive energies of 22 transition metals missed by 0.4 eV per atom on average, and a compound carries its elements' errors in proportion.", "A label such as H1 counts that element's sites, in the structure's order.", "Our list of phases has no other structure of this formula, so none was compared.", "In a chromate or an alkali metal's vanadate, the gap in r²SCAN can be too wide, as four were by 15 to 23% in our tests."], "structure": {"cell": {"a": 7.375, "b": 10.554, "c": 10.266, "beta": 131.83}, "sites": [["K", "4e", 0.1652, 0.0718, 0.2425], ["V", "4e", 0.4205, 0.0889, 0.7526], ["H", "4e", 0.0582, 0.618, 0.0279], ["H", "4e", 0.0501, 0.6657, 0.8791], ["Se", "4e", 0.3999, 0.6978, 0.3616], ["O", "4e", 0.0462, 0.1571, 0.587], ["O", "4e", 0.1885, 0.7024, 0.8002], ["O", "4e", 0.2587, 0.5588, 0.268], ["O", "4e", 0.3017, 0.5485, 0.582], ["O", "4e", 0.3705, 0.0374, 0.5825], ["O", "4e", 0.3807, 0.1866, 0.9259], ["O", "4e", 0.4816, 0.2319, 0.2273]], "relaxed_in": "r²SCAN", "before_relaxation": {"source": "a calculated one from the Materials Project", "space_group": "P2_1/c", "cell": {"a": 7.514, "b": 10.723, "c": 10.509, "beta": 131.47}, "sites": [["K", "4e", 0.1651, 0.0692, 0.245], ["V", "4e", 0.4229, 0.0906, 0.7534], ["H", "4e", 0.0468, 0.6376, 0.0241], ["H", "4e", 0.0502, 0.6658, 0.8772], ["Se", "4e", 0.4023, 0.6963, 0.3648], ["O", "4e", 0.0527, 0.1619, 0.5948], ["O", "4e", 0.1831, 0.7078, 0.7962], ["O", "4e", 0.2686, 0.5552, 0.2756], ["O", "4e", 0.2966, 0.5535, 0.5845], ["O", "4e", 0.37, 0.0377, 0.5827], ["O", "4e", 0.384, 0.1905, 0.9243], ["O", "4e", 0.4752, 0.23, 0.2211]]}}, "values": {"formation_energy_eV_per_atom": -1.542, "energy_above_hull_meV_per_atom": 8, "cohesive_energy_eV_per_atom": 4.26, "band_gap_eV": 3.14, "gap_is_direct": false, "least_direct_gap_eV": 3.2, "density_g_per_cm3": 3.16, "volume_Å3_per_atom": 12.4, "magnetic_order": "none", "dimensions_of_bonding": 3, "is_polar": false, "nearest_neighbours_Å": {"H–O": 0.97, "Se–O": 1.62, "V–O": 1.62, "K–O": 2.75}, "neighbours": {"K": "10 O at 2.75 to 3.34 Å [1 more O at 3.87 Å]", "V": "6 O (2 at 1.62 and 4 at 2.00 to 2.24 Å, the nearest two 105° apart) [VO₆ octahedron, uneven bonds, angles 72 to 105°]", "H1": "1 O at 0.97 Å, facing 1 O at 1.95 Å (O–H···O 173°)", "H2": "1 O at 0.98 Å, facing 1 O at 1.72 Å (O–H···O 170°)", "Se": "4 O at 1.62 to 1.68 Å [SeO₄ tetrahedron, angles 103 to 114°]", "O1": "2 H at 0.97 and 0.98 Å (107° apart), 1 V at 2.18 Å and 1 K at 3.10 Å", "O2": "1 Se at 1.62 Å and 2 K at 2.94 and 3.34 Å", "O3, O6 and O7": "1 Se at 1.64 to 1.68 Å, 1 V at 2.00 to 2.24 Å (Se–O–V 121 to 124°) and 1 K at 2.93 to 3.06 Å", "O4 and O5": "1 V at 1.62 Å and 2 K at 2.75 to 2.84 Å"}, "shortest_distances_of_other_pairs_Å": {"K–V": 3.47}, "lowest_mixture_of_other_formulas": [{"formula": "KHSeO4", "space_group": "Pbca", "share_of_atoms": 0.583, "formation_energy_eV_per_atom": -1.193, "structure_is_from": "the Materials Project"}, {"formula": "V2O5", "space_group": "P4/n", "share_of_atoms": 0.292, "formation_energy_eV_per_atom": -2.478, "structure_is_from": "our own calculations"}, {"formula": "H2O", "space_group": "Cmc2_1", "share_of_atoms": 0.125, "formation_energy_eV_per_atom": -1.045, "structure_is_from": "the Materials Project"}], "energy_above_that_mixture_meV_per_atom": 8}, "notes_on_the_results": {"notes": ["DFT reaches this structure both by itself and after a learned potential has taken the relaxation's first steps. No distortion of lower symmetry was looked for, except any that an order of spins or orbitals brings, so the crystal may be unstable against one.", "Through its 6 O, V shares corners with 3 Se. Through its 4 O, Se shares corners with 3 V. That count leaves out K.", "The formation energy is relative to bcc K, bcc V, H₂ molecules, trigonal Se and O₂ molecules.", "The V₂O₅ in the mixture lies 12 meV per atom below a measured form, which is in space group Pmmn (COD 2020756).", "The relaxed crystal is itself among the listed phases, one from the Materials Project, and the Materials Project or the COD lists a sample in its space group.", "No moments survive from a start with parallel spins.", "The band gap is indirect, from the zone-boundary point k = (0.5, 0, −0.5) to Γ. The least direct gap lies at a point near k = (0.16, 0, −0.13). Here k is in the reciprocal axes of the conventional cell."]}, "run_times": {"relaxation_and_ground_state": ["The learned potential PET-OMat, first guess at the structure, which DFT may not use (48 atoms): 21 s on 4 vCPUs (Intel Xeon).", "r²SCAN single point, 3 runs (48 atoms): from 14 s (16 k-points, spin-polarised) to 23 s (72 k-points) on 16 vCPUs, summing to 57 s.", "r²SCAN relaxation, 2 runs (48 atoms): 35 s (16 k-points, 8 steps) and 38 s (12 k-points, 7 steps) on 4 vCPUs (AMD EPYC 9R45).", "r²SCAN single point with band energies, 2 runs (48 atoms, 3×3×3 k-mesh): 17 s (bands at 26 k-points) and 29 s (bands at 57 k-points) on 16 vCPUs (AMD EPYC).", "Together these used 34 vCPU-minutes."]}}